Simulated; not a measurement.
{"formula": "CsCr2Cl6", "space_group": "P-31m", "property": "electric field gradients and quadrupole couplings", "method": {"name": "r²SCAN+U+rVV10 (U = 1 eV on Cr)", "program": "dft", "known_error": "In our tests on 74 crystals, none a known magnet or with a U, 83 quadrupole couplings lay typically 10% from the measured ones, but small ones can be far off, and in four salts with nearly degenerate d orbitals Fe's Mössbauer splittings were mostly 1.6 to 3 times too large."}, "notes": ["The gradients are for atoms at rest. Vzz is the tensor's principal value of largest size. A coupling is the size of eQVzz/h, for the isotope's tabulated quadrupole moment Q (Stone, IAEA, INDC(NDS)-0833, 2021).", "The remaining notes are on the crystal's structure and ground state.", "In our tests on five chlorides and bromides, the gap in r²SCAN with a U was up to 1.5 eV too narrow.", "r²SCAN+U+rVV10 can choose the wrong magnetic order, or give one to a crystal that really has none."], "caution": "The crystal's structure or ground state is in some doubt; see the notes after the results.", "values": {"sites": {"Cs": {"Vzz_1e21_V_per_m2": -8.94, "asymmetry": 0.19, "isotope": "133Cs", "quadrupole_coupling_size_MHz": 0.742, "highest_NQR_line_MHz": 0.158}, "Cr": {"Vzz_1e21_V_per_m2": 5.39, "asymmetry": 0.04, "isotope": "53Cr", "quadrupole_coupling_size_MHz": 19.5, "highest_NQR_line_MHz": 9.77}, "Cl": {"Vzz_1e21_V_per_m2": 11.6, "asymmetry": 0.62, "isotope": "35Cl", "quadrupole_coupling_size_MHz": 22.8, "highest_NQR_line_MHz": 12.1}}}, "structure": {"cell": {"a": 6.302, "c": 7.761}, "sites": [["Cs", "1a", 0, 0, 0], ["Cr", "2d", "1/3", "2/3", 0.5], ["Cl", "6k", 0.368, 0, 0.3235]], "relaxed_in": "r²SCAN+U+rVV10 (U = 1 eV on Cr)", "starting_structure": "a calculated one from the Alexandria database"}, "ground_state": {"method": "r²SCAN+U+rVV10", "program": "dft", "energy_above_hull_meV_per_atom": 62, "magnetic_order": "ferromagnetic", "kind_of_order_is_decided_in_this_method": false}, "notes_on_the_results": {"notes": ["By Löwdin's projections, Cl's p orbital along the axis of Vzz holds 1.72 electrons, and the two across it 1.89 each on average. These counts move charge from anions to cations, so they compare only between sites with like neighbours, and to about 0.03 electron. In our tests an imbalance of under 0.2 electron followed the gradient poorly.", "The gradients are those of the magnetic state, whose order, uneven filling of the orbitals or slight distortion can give a site a gradient or an asymmetry that the structure's symmetry forbids. Where it makes a site's atoms differ, the largest is given. Vzz runs from −9.9 to +11.6 at Cl. An NQR line leaves out the hyperfine field of that order, which would split it.", "The remaining notes are on the crystal's structure and ground state.", "The magnetic order is undecided, since the lowest states are too close to rank with confidence.", "In its magnetic order, a distortion strains the crystal by up to 1.4% and shifts atoms by up to 0.08 Å, which is averaged out in the structure that is given.", "The electrons with a U may settle in several states, and this is the lowest that a search found in this cell."]}, "run_times": {"this_property": ["r²SCAN+U+rVV10 single point with electric field gradients (9 atoms, 144 k-points, spin-polarised): 21 s on 16 vCPUs (Intel Xeon).", "r²SCAN+U+rVV10 single point (9 atoms, 144 k-points, spin-polarised): 30 s on 16 vCPUs (Intel Xeon).", "Together these used 14 vCPU-minutes."]}}